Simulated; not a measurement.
{"formula": "Y2TiIr2", "space_group": "C2/c", "property": "orbital make-up of the electronic states", "method": {"name": "r²SCAN, with Löwdin's projections of the states", "program": "our DFT code", "known_error": "In our tests on 61 crystals, our DFT code and VASP agreed within 0.05 eV on a centre and 1 point on a share nine times in ten, but another choice of orbitals often changes a share by 10 to 60% of itself, and typically moves a centre by 0.1 eV, or by 0.3 for an early metal's d and 0.7 for a metal's p."}, "notes": ["Our DFT code projects the states on free atoms' orbitals, made orthogonal by Löwdin's method, and our own script averages over energy, so counts and shares are approximate.", "A shell's centre is the mean energy of the middle 80% of its filled states, over all its element's atoms, and its marks are the means around their 10% and 90% points. Its count includes its share of the bonds, so a formally empty shell has one too.", "Energies are from the Fermi level, and states are counted down to −12 eV, or −17 for Y 4d and Ti 3d. A shell may have gaps between its marks, so its centre is a mean and needn't be a level. Weight in a distant band can pull a mark far out, and the centre too.", "Densities of states are of both spins, and are converged to about 5%, except beside narrow peaks and in dips. Those at the Fermi level are averaged over about 0.1 eV, so beside a steep edge they take in its tail.", "The rest of the states lies in shells that aren't named, such as most elements' outer s, or in no orbital, as between the atoms. Most metals' empty p shells aren't projected on, so their neighbours' counts and shares take in part of that weight.", "The d shell of Y is wide enough to take in part of the neighbours' states, so its weight in the filled states and at the Fermi level can be too high.", "These states are calculated without spin–orbit coupling, which would split Ir 5d."], "structure": {"cell": {"a": 10.052, "b": 5.658, "c": 7.596, "beta": 102.42}, "sites": [["Y", "8f", 0.1464, 0.1332, 0.1456], ["Ti", "4e", 0, 0.6039, 0.25], ["Ir", "8f", 0.1338, 0.3576, 0.5003]], "relaxed_in": "r²SCAN", "starting_structure": "a calculated one from the Alexandria database"}, "values": {"filled_shells": {"Y 4d": {"electrons_per_atom": 2.0, "centre_eV": -2.45, "lower_mark_eV": -4.5, "upper_mark_eV": -0.3}, "Ti 3d": {"electrons_per_atom": 2.8, "centre_eV": -2.17, "lower_mark_eV": -4.2, "upper_mark_eV": -0.2}, "Ir 5d": {"electrons_per_atom": 8.0, "centre_eV": -3.11, "lower_mark_eV": -4.3, "upper_mark_eV": -1.7}}, "states_at_the_fermi_level_per_eV_per_atom": 0.88, "mean_states_per_eV_per_atom_in_ranges_from_the_fermi_level": {"−1.5 to 0 eV": 0.63, "−0.3 to 0 eV": 0.86, "0 to 0.3 eV": 0.84, "0 to 1.5 eV": 1.0}, "shares_at_the_fermi_level_percent": {"Ti 3d": 36, "Y 4d": 35, "Ir 5d": 12, "the rest": 17}, "states_at_the_fermi_level_per_eV_per_atom_of_its_element": {"Y 4d": 0.78, "Ti 3d": 1.59, "Ir 5d": 0.25}}, "ground_state": {"method": "r²SCAN", "program": "our DFT code", "energy_above_hull_meV_per_atom": 25, "magnetic_order": "none"}, "notes_on_the_results": {"notes": ["Within 1.5 eV of the Fermi level the density of states, per eV and atom and averaged over about 0.1 eV, is highest (1.24) at +0.50 eV. Within 1.5 eV of the Fermi level it is lowest (0.43) at −0.95 eV."]}, "run_times": {"this_property": ["Our DFT code, r²SCAN single point with density of states (10 atoms, 245 k-points, 1,764-point k-mesh for the density of states): 51 s on 16 vCPUs (AMD EPYC)."]}}